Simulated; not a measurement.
{"formula": "NaAlSiO4", "space_group": "Pca2_1", "property": "point defect", "of": {"defect": "Na on Al's site", "site": ["Al", "4a", 0.2203, 0.5472, -0.003]}, "method": {"name": "r²SCAN supercell at one k-point, searched from several starting structures in PBEsol, corrected for its size, and set against HSE06's band edges", "program": "VASP 6.6.1, with our DFT code for the band edges and the permittivity, and pydefect 0.10.1 for the correction"}, "notes": ["Each charge's spin was chosen at a k-point that splits degenerate levels, and in PBEsol unless another came close there, so a higher one may be the true one. Only the nearest neighbours are listed, so longer bonds may be left out.", "The remaining notes are on the crystal's structure and ground state.", "The gap in r²SCAN is typically 20 to 30% too narrow, by our tests."], "caution": "Some of these results are doubtful; see the notes after them.", "values": {"stable_charges": null, "transition_levels": null, "formation_energy_with_fermi_level_at_valence_band_top_eV": null, "formation_energy_with_fermi_level_in_mid_gap_eV": null}, "structure": {"cell": {"a": 10.259, "b": 5.16, "c": 13.999}, "sites": [["Na", "4a", 0.0243, 0.0487, 0], ["Na", "4a", 0.2123, 0.5582, 0.2476], ["Al", "4a", 0.0274, 0.9404, 0.7491], ["Al", "4a", 0.2203, 0.5472, -0.003], ["Si", "4a", 0.0312, 0.4412, 0.6224], ["Si", "4a", 0.2225, 0.0468, 0.3741], ["O", "4a", 0.0024, 0.856, 0.1515], ["O", "4a", -0.0075, 0.6241, 0.7124], ["O", "4a", 0.0575, 0.4882, 0.0296], ["O", "4a", 0.0708, 0.9875, 0.3482], ["O", "4a", 0.1837, 0.483, 0.5975], ["O", "4a", 0.1908, 0.9628, 0.7825], ["O", "4a", 0.2632, 0.8754, 0.4667], ["O", "4a", 0.2444, 0.3517, 0.3979]], "relaxed_in": "r²SCAN", "starting_structure": "a measured one from the Crystallography Open Database"}, "ground_state": {"method": "r²SCAN", "program": "our DFT code", "energy_above_hull_meV_per_atom": 0, "magnetic_order": "none"}, "notes_on_the_results": {"notes": ["Charges from +2 to −2 were calculated, in a supercell of 112 atoms whose images lie 10.3 Å apart. There, at one mean-value k-point, away from Γ, VASP relaxed 20 defect structures with PBEsol, and then, with r²SCAN, the best at each charge that the defect held. A relaxation stops, often at its first step in the second functional, once it is predicted to gain under 4 meV more in the first or 8 meV in the second, and that gain is counted. One that runs out of steps may have up to 50 meV left. The size correction (after Kumagai and Oba) uses a static permittivity of 4.6 to 5.6 by axis. Of two sites it is on the one that is lowest at a charge of −2, by 0.03 eV in PBEsol. Its other charges were started only there, and on another site its levels may differ.", "The band edges are HSE06's, by our DFT code, 6.5 eV apart. Aligned by the mean electrostatic potential, HSE06's valence-band top lies 0.84 eV below r²SCAN's, and its conduction-band bottom 0.26 eV above r²SCAN's, whose gap is 5.42 eV with the supercell's settings. Unless it is said below, a deep level stays put while those edges move, so its depth changes by that edge's shift.", "The defect's levels aren't settled, since at a charge of 0 a run didn't finish or didn't settle.", "The study goes on without counting those runs of the defect, so none of the numbers below is settled. As the Fermi level rises through the gap, the defect's charge goes from +2 to +1, then −1, then −2. (+2/+1) lies 0.38 eV above the valence-band top and 6.14 eV below the conduction-band bottom. (+1/−1) isn't settled: it comes out 0.93 eV above the valence-band top and 5.59 eV below the conduction-band bottom, but would move towards the trapped hole's level by as much as that one is too deep, divided by its change of charge. The crossing (+1/−2) doesn't depend on that, and lies 1.85 eV above the valence-band top. (−1/−2) lies 3.68 eV above the valence-band top and 2.84 eV below the conduction-band bottom: its hole traps itself on a single O (one with 2 Na and 1 Si neighbours). That comes from the closed shell's own orbital, counted from the band edge, which avoids the self-interaction that spreads such a carrier. This level moves with that edge, so HSE06's shift is no part of its depth.", "At a charge of −2, it has 4 O at 2.13 to 2.20 Å, where Al had 4 O at 1.75 Å. At a charge of +1, with three unpaired electrons and 71% of the atoms' spin on four O, it has 4 O at 2.16 to 2.19 Å, where Al had 4 O at 1.75 Å. At a charge of +2, with four unpaired electrons and 68% of the atoms' spin on four O, it has 4 O at 2.18 to 2.20 Å, where Al had 4 O at 1.75 Å. At a charge of −1 the defect has the trapped hole. 86% of its orbital is on one O, with 8% on another O nearby. The first O's bond to Si, of 1.57 Å, lengthens by 0.09 Å, and its 2 bonds to Na, of 2.13 to 2.17 Å, lengthen by between 0.12 and 0.14 Å.", "Formation energy, not settled: 2.70 eV with the Fermi level in mid-gap (3.72 eV at the valence-band top and −3.40 eV at the conduction-band bottom), under the conditions of growth that favour the defect most, with chemical potentials, counted from the elements at 0 K, of −2.33 eV for Na and −6.73 eV for Al, in equilibrium with O₂ gas at 1000 K and 1 bar and solid Na₂SiO₃ from the Materials Project. Under the conditions that favour it least, it costs 4.07 eV more. Where the energy is below zero, the defect would form until it had moved the Fermi level.", "At a charge of −1 the defect can capture an electron from the conduction-band bottom, which frees 2.84 eV. Its luminescence isn't settled, since its levels aren't, so these numbers are only for information. The atoms then move, by 2.6 amu^½ Å in mass-weighted distance, and give 1.36 eV to phonons, so the emission peaks at 1.48 eV. Of that relaxation, 0.39 eV is the correction for the cell's size, mostly for the ions' polarisation beyond it. The motion and its forces are only those within the cell. By the forces that set off that motion, the phonons' mean energy is 82 meV, and so the Huang–Rhys factor is 16. That makes the band 0.79 eV wide at half its height in the cold, and 0.82 eV at 300 K. The two states' parabolas cross 0.40 eV up, which is the classical barrier to capture without light. Any error in HSE06's gap passes into these energies.", "At a charge of 0 at least one starting structure didn't settle, or rearranged the whole cell, and is left out."], "on_the_method": {"known_error": "This sort of defect wasn't checked systematically, but donors' levels deeper than 0.1 eV were 0.4 eV from measured ones on average, and anion vacancies' 0.6 eV; formation energies were 0.5 eV off for Schottky and Frenkel pairs, nearly all in halides, and a like calculation of neutral oxygen vacancies was 0.8 eV off."}}, "run_times": {"this_property": ["Our DFT code, r²SCAN single point (56 atoms, 16 k-points): 35 s on 4 vCPUs (AMD EPYC).", "Our DFT code, HSE06 single point (56 atoms, 8 k-points): 2.1 min on 32 vCPUs (AMD EPYC).", "Our DFT code, r²SCAN single point with band energies (56 atoms, 32 k-points, bands at 4 k-points): 24 s on 16 vCPUs (AMD EPYC).", "Our DFT code, r²SCAN DFPT Γ-point phonons, permittivity and Born charges with their ground state (56 atoms, 16 k-points, further k-points of its own for the field's response): 3.6 min on 16 vCPUs (AMD EPYC).", "pydefect, finite-size charge corrections, 28 runs: 2 to 5 s each on 4 vCPUs, summing to 71 s.", "Its runs, timed or not, include those on the perfect crystal, and any on an element, but not those behind its hull of competing phases."]}}